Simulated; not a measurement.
{"formula": "Cu2CdGeS4", "space_group": "Pmn2_1", "property": "relaxed structure and ground state", "method": {"name": "RPBE", "program": "dft", "in_general": "The crystal is relaxed with density functional theory in a plane-wave PAW code, using RPBE, a GGA functional, with spin. DFT starts from a learned potential's guess (PET-MAD or PET-OMat) where that lies near the starting structure, and from the starting structure too where the guess goes far. A few collinear magnetic orders are tried wherever a moment survives, and the relaxation keeps the starting symmetry unless such an order lowers it. All this is at 0 K, for perfectly ordered crystals, without zero-point energy, spin–orbit coupling, a Hubbard U or long-range dispersion forces."}, "values": {"volume_Å3_per_atom": 21.2, "density_g_per_cm3": 4.31, "formation_energy_eV_per_atom": -0.368, "band_gap_eV": 0.27, "least_direct_gap_eV": 0.27, "magnetic_order": "none"}, "structure": {"cell": {"a": 7.868, "b": 6.708, "c": 6.425}, "sites": [["Cu", "4b", 0.2495, 0.1713, 0], ["Cd", "2a", 0, 0.3432, 0.4983], ["Ge", "2a", 0, 0.677, 0.9966], ["S", "2a", 0, 0.3456, 0.9033], ["S", "2a", 0, 0.7033, 0.3541], ["S", "4b", 0.2304, 0.8444, 0.8647]], "relaxed_in": "RPBE", "starting_structure": "a measured one from the Crystallography Open Database", "before_relaxation": {"space_group": "Pmn2_1", "cell": {"a": 7.692, "b": 6.555, "c": 6.299}, "sites": [["Cu", "4b", 0.248, 0.176, 0], ["Cd", "2a", 0, 0.348, 0.495], ["Ge", "2a", 0, 0.679, 0.99], ["S", "2a", 0, 0.351, 0.894], ["S", "2a", 0, 0.699, 0.338], ["S", "4b", 0.226, 0.844, 0.859]]}}, "measured": ["Measured at an unlisted temperature: a = 7.692 Å, b = 6.555 Å and c = 6.299 Å (Parthé et al., Acta Crystallographica B 25, 1164, 1969; COD 2107119). The relaxed volume is 6.8% larger. In the measured cell, the relaxed fractional coordinates put every atom within 0.08 Å of its measured place."], "notes_on_the_results": {"notes": ["Relaxed Cu₂CdGeS₄: space group Pmn2_1, 16 atoms in the primitive cell, 21.20 Å³ per atom, 4.31 g/cm³", "Neighbours: Cu has 4 S at 2.34 to 2.37 Å [CuS₄ tetrahedron, angles 104 to 115°]. Cd has 4 S (1 at 2.59, 1 at 2.60 and 2 at 2.61 Å) [CdS₄ tetrahedron]. Ge has 4 S at 2.30 Å [GeS₄ tetrahedron, angles 104 to 112°]. S1 has 1 Ge at 2.30 Å, 2 Cu at 2.37 Å and 1 Cd at 2.60 Å. S2 has 1 Ge at 2.30 Å, 2 Cu at 2.34 Å and 1 Cd at 2.59 Å. S3 has 1 Ge at 2.30 Å, 2 Cu at 2.35 and 2.36 Å and 1 Cd at 2.61 Å. The shortest Cu–Cd distance is 3.81 Å, Cu–Ge 3.85 Å, Cd–Ge 3.91 Å and Cu–Cu 3.93 Å.", "Formation energy: −0.368 eV per atom, from fcc Cu (space group Fm-3m), hcp Cd (space group P6_3/mmc), Ge (space group Fd-3m) and orthorhombic S₈ (space group Fddd).", "Magnetism: no moments survive from a start with parallel spins.", "Band gap (RPBE): 0.27 eV, direct, at Γ."]}, "run_times": {"this_calculation": ["RPBE single point, 5 runs (16 atoms): from 7 s (36 k-points, light settings) to 21 s (128 k-points) on 4 vCPUs (AMD EPYC), summing to 70 s.", "RPBE relaxation (16 atoms, 72 k-points, 6 steps): 33 s on 4 vCPUs (AMD EPYC).", "RPBE single point with band energies (16 atoms, 72 k-points, bands at 92 k-points): 13 s on 16 vCPUs (AMD EPYC).", "RPBE single point with band energies, 3 runs (16 atoms, 72 k-points): from 20 s (bands at 1 k-point) to 35 s (bands at 12 k-points) on 4 vCPUs (AMD EPYC), summing to 76 s.", "Together these used 15 vCPU-minutes."]}}